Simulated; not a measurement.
{"formula": "HoN", "space_group": "Fm-3m", "property": "relaxed structure and ground state", "method": {"name": "PBEsol", "program": "VASP 6.6.1", "in_general": "The crystal is relaxed with density functional theory in VASP, a plane-wave PAW code, using PBEsol, a GGA functional, with spin. DFT starts from a learned potential's guess (PET-MAD or PET-OMat) where that lies near the starting structure, and from the starting structure too where the guess goes far. A few collinear magnetic orders are tried wherever a moment survives, and the relaxation keeps the starting symmetry unless such an order lowers it. All this is at 0 K, for perfectly ordered crystals, without zero-point energy, spin–orbit coupling, a Hubbard U or long-range dispersion forces. VASP gives the energies, forces and stresses, and our own optimiser moves the atoms and the cell, with the stress corrected for the finite cutoff.", "caveats": ["Holding 4f in the core can leave false steps in formation energy against La and Lu, which keep it in the valence. We haven't measured them in PBEsol. A frozen 4f shell overstates the lanthanides' contraction. In our r²SCAN tests against measured cells, insulators' volumes were typically 2% too large with Pr or Nd and 1 to 2% too small with Dy to Tm, against 0.5% too large with Y, La or Lu.", "Our PAW files hold the 4f electrons of Ho in the core, as those of a trivalent ion, so its 4f moments and levels are left out unless a method treats that shell by name."]}, "notes": ["Ho is calculated as trivalent, with its 4f electrons held in the core, so their moment and levels are left out.", "Holding 4f in the core can leave false steps in formation energy against La and Lu, which keep it in the valence. We haven't measured them in PBEsol. A frozen 4f shell overstates the lanthanides' contraction. In our r²SCAN tests against measured cells, insulators' volumes were typically 2% too large with Pr or Nd and 1 to 2% too small with Dy to Tm, against 0.5% too large with Y, La or Lu."], "structure": {"cell": {"a": 4.821}, "sites": [["Ho", "4a", 0, 0, 0], ["N", "4b", 0.5, 0.5, 0.5]], "relaxed_in": "PBEsol", "starting_structure": "a measured one from the Crystallography Open Database", "before_relaxation": {"space_group": "Fm-3m", "cell": {"a": 4.87}, "sites": [["Ho", "4a", 0, 0, 0], ["N", "4b", 0.5, 0.5, 0.5]]}}, "values": {"volume_Å3_per_atom": 14.01, "density_g_per_cm3": 10.61, "formation_energy_eV_per_atom": -1.894, "band_gap_eV": 0.0, "magnetic_order_without_4f_moments": "none"}, "measured": ["Measured at an unlisted temperature: a = 4.870 Å (Child et al., Physical Review 131, 922, 1963; COD 1537714). The relaxed volume is 3.0% smaller."], "notes_on_the_results": {"notes": ["Relaxed HoN: space group Fm-3m, 2 atoms in the primitive cell, 14.01 Å³ per atom, 10.61 g/cm³", "Neighbours: Ho has 6 N at 2.41 Å and 12 Ho at 3.41 Å [HoN₆ octahedron]. N has 6 Ho at 2.41 Å.", "Formation energy: −1.894 eV per atom, from hcp Ho (space group P6_3/mmc) and N₂ molecules.", "Magnetism: no moments. No lower state came from starting with parallel spins. Ho's 4f moment is left out, since its 4f electrons are held in the core.", "Band gap (PBEsol): none, as the valence and conduction bands overlap, by at least 0.07 eV. The density of states at the Fermi level, averaged over about 0.1 eV, is under 0.02 per eV per atom."]}, "run_times": {"this_calculation": ["VASP, PBEsol single point, 3 runs (2 atoms, light settings): from 5 s (11×11×11 k-mesh) to 8 s (11×11×11 k-mesh, spin-polarised) on 16 vCPUs, summing to 19 s.", "The learned potential PET-OMat, finite-difference Hessian to precondition DFT's relaxation, 2 runs (2 atoms): 7 s each on 4 vCPUs (AMD EPYC).", "VASP, PBEsol relaxation, 2 runs (2 atoms, 3 steps): 12 s (12×12×12 k-mesh) and 17 s (16×16×16 k-mesh) on 16 vCPUs.", "VASP, PBEsol single point with band energies (2 atoms, 12×12×12 k-mesh, bands at 534 k-points): 15 s on 16 vCPUs (AMD EPYC).", "Together these used 18 vCPU-minutes."]}}